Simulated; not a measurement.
{"formula": "Ti5Ga3O", "space_group": "P6_3/mcm", "property": "magnetic moments under pressure", "method": {"name": "r²SCAN, from cells of slightly less and more volume with the shape and atoms relaxed, at 0 K", "program": "dft", "known_error": "In our tests of r²SCAN on three strongly magnetic metals, the net moment's fall with pressure was within 12% of the measured one in two of them, but three times too small in YFe₂, and in 29 crystals whose d ln m/d ln V was 1 or more, another meta-GGA found no magnetic order in half, and typically differed by a factor of two in the rest."}, "caution": "Some of these results are doubtful; see the notes after them.", "structure": {"cell": {"a": 7.536, "c": 5.278}, "sites": [["Ti", "4d", "1/3", "2/3", 0], ["Ti", "6g", 0.2307, 0, 0.25], ["Ga", "6g", 0.5961, 0, 0.25], ["O", "2b", 0, 0, 0]], "relaxed_in": "r²SCAN", "starting_structure": "a calculated one from the Open Quantum Materials Database"}, "values": {"log_moment_slope_with_log_volume": 3.47, "hydrostatic_bulk_modulus_GPa": 146}, "ground_state": {"method": "r²SCAN", "program": "dft", "energy_above_hull_meV_per_atom": 0, "magnetic_order": "antiferromagnetic", "kind_of_order_is_decided_in_this_method": false}, "notes_on_the_results": {"notes": ["With 2% less and more volume (steps of 0.02 in ln V), and the shape and atoms relaxed, in the same magnetic order, the pressure changes by +3.04 and −2.79 GPa, which is a bulk modulus of 146 GPa. Each 1% of volume changes a by 0.32% and c by 0.36%.", "The integral of the spin density's size, which is 0.14 μB per atom, changes by −7.13% when squeezed and by +6.76% when stretched, so d ln m/d ln V is 3.47.", "Its elastic constants didn't settle whether the structure is mechanically stable, and these results are for it with its symmetry kept.", "The remaining notes are on the crystal's structure and ground state.", "The magnetic order is undecided, since the lowest states are too close to rank with confidence. DFT often gives a metal weak moments that the real one lacks, so this one's may not be real."]}, "run_times": {"this_property": ["r²SCAN relaxation in a fixed cell, 6 runs (36 atoms, 180 k-points, spin-polarised): from 2.3 min (2 steps) to 4.7 min (4 steps) on 16 vCPUs (AMD EPYC), summing to 21 min."]}}